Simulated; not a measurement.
{"formula": "Ba2ZnSbAs", "space_group": "P2_1/m", "property": "phonon spectrum", "method": {"name": "harmonic phonons by finite displacements in r²SCAN+rVV10", "program": "The DFT code for the forces and phonopy 4.13 for the interpolation, with our own scripts for the force constants and sums", "known_error": "In our tests of r²SCAN on insulators without moments, the highest optical frequency at Γ, without any longitudinal shift, was typically 1.3% from the measured one (91 crystals) and the entropy at 298 K 1.2% (62), with nine in ten within about 6 and 4%, but one soft polar mode was 30% too low."}, "notes": ["The force constants are from frozen waves at 8 distinct wavevectors, on a superlattice that is at least 9 Å across.", "The LO–TO splitting is from Born charges and ε∞ found by perturbation theory with r²SCAN.", "The optical frequencies at Γ are without the shift of the longitudinal modes.", "On a superlattice under 10 Å across the displacements may be off by 5% or more, since it has few of the long waves on which they rest.", "The sums over the modes are given whether or not the crystal survives to each temperature, and leave out anharmonicity and thermal expansion.", "An instability between the calculated wavevectors could be missed, as could a weak one to a uniform strain.", "The Debye temperature is that of a Debye spectrum with the same mean frequency, and can lie far from the usual one, which rests on the sound waves.", "The dispersion's lines are in the reciprocal axes of the conventional cell, and run from Γ up to the wave that doubles the primitive cell. A point with * is interpolated, which is least sure for the lowest branches, and can make a real mode imaginary. At ζ = 0 the longitudinal modes have their shift for that direction. On a superlattice under 10 Å across, a low mode with * can be off by half or more, as one was in our test of HfVGe.", "Wavevectors q are in the reciprocal axes of the conventional cell.", "The values leave out spin–orbit coupling.", "The remaining notes are on the crystal's structure and ground state.", "Without spin–orbit coupling, a narrow gap in r²SCAN+rVV10 of a compound of Sb, Te, Hg or Tl can be too wide as well as too narrow."], "structure": {"cell": {"a": 7.793, "b": 4.619, "c": 10, "beta": 106.35}, "sites": [["Ba", "2e", 0.195, 0.25, 0.3997], ["Ba", "2e", 0.2378, 0.25, 0.965], ["Zn", "2e", 0.5135, 0.25, 0.7354], ["Sb", "2e", 0.6757, 0.25, 0.305], ["As", "2e", 0.8265, 0.25, 0.8266]], "relaxed_in": "r²SCAN+rVV10", "starting_structure": "a calculated one from the Alexandria database"}, "values": {"has_imaginary_modes": false, "highest_frequency_cm-1": 267, "optical_frequencies_at_gamma_cm-1": [40, 47, 48, 51, 59, 61, 68, 78, 79, 79, 82, 83, 86, 101, 104, 110, 119, 135, 137, 138, 139, 146, 147, 147, 149, 252, 257], "highest_longitudinal_frequency_at_gamma_cm-1": 267, "frequencies_at_zone_boundary_cm-1": {"q = (0, 0, 1/2)": [21, 29, 35, 36, 51, 53, 58, 59, 62, 64, 68, 69, 78, 80, 85, 91, 99, 102, 115, 117, 136, 136, 140, 146, 147, 147, 155, 159, 255, 257], "q = (1/2, 0, 0)": [23, 28, 34, 42, 43, 43, 56, 58, 70, 71, 78, 79, 79, 79, 86, 89, 100, 104, 108, 115, 136, 136, 140, 141, 147, 147, 148, 149, 262, 264], "q = (1/2, 0, 1/2)": [29, 33, 36, 44, 53, 53, 61, 61, 61, 65, 66, 75, 77, 82, 85, 89, 100, 104, 109, 116, 136, 136, 139, 146, 147, 147, 148, 150, 260, 263], "q = (1/2, 1/2, 1/2)": [38, 38, 52, 52, 61, 61, 68, 68, 74, 74, 82, 82, 87, 87, 95, 95, 107, 107, 113, 113, 133, 133, 144, 144, 149, 149, 153, 153, 248, 248], "q = (1/2, 1/2, 0)": [39, 39, 50, 50, 60, 60, 70, 70, 75, 75, 79, 79, 85, 85, 93, 93, 110, 110, 114, 114, 134, 134, 145, 145, 150, 150, 152, 152, 248, 248], "q = (0, 1/2, 1/2)": [46, 46, 57, 57, 65, 65, 68, 68, 69, 69, 80, 80, 87, 87, 101, 101, 102, 102, 108, 108, 133, 133, 144, 144, 148, 148, 154, 154, 249, 249], "q = (0, 1/2, 0)": [46, 46, 54, 54, 62, 62, 68, 68, 74, 74, 79, 79, 83, 83, 101, 101, 103, 103, 110, 110, 133, 133, 145, 145, 147, 147, 153, 153, 249, 249]}, "dispersion_cm-1": {"(ζ, 0, 0)": {"ζ = 0": [0, 0, 0, 40, 47, 51, 53, 59, 61, 68, 78, 79, 80, 83, 86, 99, 101, 104, 110, 121, 135, 137, 138, 139, 147, 147, 148, 149, 257, 267], "ζ = 1/4*": [14, 18, 31, 38, 46, 48, 50, 58, 67, 69, 78, 79, 80, 82, 83, 94, 102, 104, 107, 120, 135, 137, 139, 140, 147, 147, 148, 150, 259, 266], "ζ = 1/2": [23, 28, 34, 42, 43, 43, 56, 58, 70, 71, 78, 79, 79, 79, 86, 89, 100, 104, 108, 115, 136, 136, 140, 141, 147, 147, 148, 149, 262, 264]}, "(0, ζ, 0)": {"ζ = 0": [0, 0, 0, 40, 47, 48, 51, 59, 61, 69, 78, 79, 79, 82, 83, 86, 101, 103, 110, 119, 137, 138, 139, 142, 146, 147, 149, 178, 252, 257], "ζ = 1/4*": [35, 40, 44, 49, 53, 55, 60, 64, 69, 71, 81, 84, 88, 88, 90, 90, 95, 105, 108, 108, 133, 135, 135, 142, 148, 149, 153, 171, 249, 253], "ζ = 1/2": [46, 46, 54, 54, 62, 62, 68, 68, 74, 74, 79, 79, 83, 83, 101, 101, 103, 103, 110, 110, 133, 133, 145, 145, 147, 147, 153, 153, 249, 249]}, "(0, 0, ζ)": {"ζ = 0": [0, 0, 0, 40, 47, 49, 51, 59, 61, 68, 78, 79, 82, 83, 86, 90, 101, 105, 110, 119, 135, 137, 138, 146, 147, 147, 149, 163, 255, 257], "ζ = 1/4*": [12, 19, 27, 38, 47, 49, 56, 59, 60, 67, 75, 78, 79, 80, 85, 92, 98, 105, 112, 119, 136, 137, 139, 146, 147, 147, 151, 162, 255, 257], "ζ = 1/2": [21, 29, 35, 36, 51, 53, 58, 59, 62, 64, 68, 69, 78, 80, 85, 91, 99, 102, 115, 117, 136, 136, 140, 146, 147, 147, 155, 159, 255, 257]}}, "density_of_states": {"bin_width_cm-1": 20, "percent_of_modes": [0, 5, 15, 18, 17, 11, 9, 16, 2, 0, 0, 0, 6, 1]}, "mean_frequency_cm-1": 105, "mean_frequency_by_element_cm-1": {"Ba": 80, "Zn": 134, "Sb": 90, "As": 141}, "debye_temperature_of_the_mean_frequency_K": 201, "widest_gap_cm-1": 69, "branch_groups": [{"branches": 20, "range_cm-1": [0, 121], "kinetic_energy_percent": {"Ba": 54, "Sb": 23, "Zn": 16}}, {"branches": 8, "range_cm-1": [131, 178], "kinetic_energy_percent": {"As": 45, "Zn": 23, "Sb": 17, "Ba": 15}}, {"branches": 2, "range_cm-1": [247, 267], "kinetic_energy_percent": {"Zn": 51, "As": 48}}], "zero_point_energy_meV_per_atom": 19.5, "vibrational_free_energy_meV_per_atom": {"50 K": 18, "100 K": 10, "200 K": -20, "298 K": -62, "600 K": -234, "1000 K": -523}, "vibrational_entropy_J_per_K_mol_atoms": {"50 K": 8.7, "100 K": 20.6, "200 K": 36.0, "298 K": 45.6, "600 K": 62.8, "1000 K": 75.5}, "isochoric_heat_capacity_J_per_K_mol_atoms": {"50 K": 13.4, "100 K": 20.3, "200 K": 23.6, "298 K": 24.3, "600 K": 24.8, "1000 K": 24.9}, "isochoric_specific_heat_at_298_K_J_per_g_K": 0.226, "mean_on_site_force_constant_N_per_m": {"Ba": 60, "Zn": 84, "Sb": 68, "As": 104}, "rms_displacement_along_one_axis_at_298_K_Å": {"Ba": 0.123, "Zn": 0.123, "Sb": 0.117, "As": 0.115}, "rms_displacement_along_one_axis_at_0_K_Å": {"Ba": 0.043, "Zn": 0.05, "Sb": 0.043, "As": 0.046}, "rms_displacement_by_axis_at_298_K_Å": {"Ba": {"a": 0.143, "b": 0.108, "c": 0.116}, "Zn": {"a": 0.119, "b": 0.124, "c": 0.128}, "Sb": {"a": 0.125, "b": 0.099, "c": 0.129}, "As": {"a": 0.12, "b": 0.108, "c": 0.121}}}, "ground_state": {"method": "r²SCAN+rVV10", "program": "dft", "energy_above_hull_meV_per_atom": 38, "magnetic_order": "none"}, "notes_on_the_results": {"notes": ["The zone's boundary is listed only where a wave doubles the cell. The softest mode there has 40% of its kinetic energy on Ba, 26% on Sb, 18% on As and 16% on Zn, and moves the atoms mostly along a."]}, "run_times": {"this_property": ["r²SCAN+rVV10 single point, 83 runs: from 15 s (10 atoms, 192 k-points) to 77 s (20 atoms, 96 k-points) on 16 vCPUs, summing to 64 min.", "r²SCAN DFPT permittivity and Born charges with their ground state (10 atoms, 120 k-points, further k-points of its own for the field's response): 1.7 min on 16 vCPUs (AMD EPYC).", "phonopy, phonon spectrum and thermal properties from given force constants (10 atoms): 2 s on 4 vCPUs (AMD EPYC).", "phonopy, phonon density of states from given force constants (10 atoms): 2 s on 4 vCPUs (AMD EPYC).", "phonopy, phonon dispersion from given force constants (10 atoms): 1 s on 4 vCPUs (AMD EPYC).", "Together these used 18 vCPU-hours."]}}